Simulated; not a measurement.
{"formula": "K2ScCrS4", "space_group": "P2/m", "property": "magnetocrystalline anisotropy and orbital moments", "method": {"name": "r²SCAN with spin–orbit coupling, in the projected form, by second variation", "program": "dft", "known_error": "On insulators with first-row d³ or high-spin d⁵ ions in our tests, it missed the measured anisotropy by up to 0.35 meV per magnetic atom. On eight of those in the DFT code, second variation missed by up to 0.13 meV, which was half of that crystal's measured value, and gave the wrong sign for one with a tiny anisotropy. r²SCAN has no unique form for spins that can tilt. On 60 random magnets with small cells, in the DFT code but with older PAW data and coarser k-meshes, the spin–orbit part in its multicollinear form, which we trust less, differed from the projected form's by a median of 21%, and had the other sign for 6. In the projected form, second variation came within 10% of self-consistent runs for 56 of the 58 of those that had both."}, "notes": ["The anisotropy is for 0 K, and includes the dipolar energy. We haven't tested the orbital moments against measurements.", "An element's sites are numbered as they come in the structure.", "The remaining notes are on the crystal's structure and ground state.", "r²SCAN can choose the wrong magnetic order, or give one to a crystal that really has none."], "caution": "Some of these results are doubtful; see the notes after them.", "structure": {"cell": {"a": 6.451, "b": 3.739, "c": 7.528, "beta": 106.79}, "sites": [["K", "1a", 0, 0, 0], ["K", "1e", 0.5, 0.5, 0], ["Sc", "1f", 0, 0.5, 0.5], ["Cr", "1g", 0.5, 0, 0.5], ["S", "2m", 0.2418, 0, 0.6901], ["S", "2n", 0.2848, 0.5, 0.3172]], "relaxed_in": "r²SCAN", "starting_structure": "a calculated one from the Alexandria database"}, "values": {"anisotropy_constant_MJ_per_m3": 0.01, "anisotropy_energy_meV_per_magnetic_atom": 0.011, "easy_axis": "[0.35 0 1]", "hard_axis": "[1 0 −0.01]", "direction_is_clear_of_the_known_error": false, "orbital_moments_μB": {"spins along [0.35 0 1]": {"Cr": -0.018}, "spins along b": {"Cr": -0.017}}}, "ground_state": {"method": "r²SCAN", "program": "dft", "energy_above_hull_meV_per_atom": 26, "magnetic_order": "antiferromagnetic"}, "notes_on_the_results": {"notes": ["In the calculated order, spins are parallel out to 3.74 Å, and opposed in all of the Cr–Cr pairs at 6.45 Å and in all at 7.46 Å. The real crystal's pattern can be another.", "Spin–orbit coupling is added to the collinear state by second variation. In r²SCAN the spin moments within atomic spheres are Cr ±2.84, S2 ±0.05 μB. Without spin–orbit coupling, and on a rough k-mesh, the gap is about 1.9 eV.", "The easiest direction comes out as [0.35 0 1]. Spins along b cost 0.0110 meV per magnetic atom more, and along [1 0 −0.01], the hardest, 0.0227. The barrier between the first two is K = 0.0101 MJ/m³. K is less than semilocal functionals usually miss by in an insulator, so which direction is easier isn't settled.", "In meV per magnetic atom, the energy along b less that along [0.35 0 1] is made of +0.041 from spin–orbit coupling in second variation and −0.030 from the dipolar fields between the atoms (without a sample's shape). Half the change in each element's spin–orbit energy is K −0.001, Sc +0.000, Cr +0.040, S +0.002. That splits what two elements cause together equally between them, and would add up to the first part if second order were exact.", "Orbital moments are means over a site's atoms, projected on orthogonalised (Löwdin) atomic orbitals, in second variation, and positive where parallel to the atom's spin.", "The dipolar part is summed over the spin density of the run without spin–orbit coupling. It leaves out each atom's field on itself, taking an atom to be all the points that lie nearest to it. With touching spheres as the atoms, it would be −0.028 meV per magnetic atom, in place of −0.030.", "In its projected form, r²SCAN sees the spin density only along the direction that is being tested, so a tilt of the spins away from that direction has no exchange field.", "The finest k-mesh has 240 points, with a smearing of 0.05 eV. The directions are compared by their free energies at that smearing. The PAW data and the cutoff, of 528 eV, are the defaults of the DFT code.", "The remaining notes are on the crystal's structure and ground state.", "Without a U, the gap in r²SCAN of a compound with moments on an open d shell can be several times too narrow."]}, "run_times": {"this_property": ["r²SCAN single point (16 atoms, 30 k-points, spin-polarised): 39 s on 4 vCPUs (Intel Xeon).", "NumPy and SciPy, dipolar sum over the spin density: 27 s on 4 vCPUs (Intel Xeon).", "r²SCAN single point with force-theorem magnetic anisotropy, continued from the converged state, 2 runs (16 atoms, 30 k-points, spin-polarised): 94 s and 5.1 min (240-point k-mesh for the non-self-consistent bands) on 4 vCPUs (Intel Xeon).", "Together these used 31 vCPU-minutes."]}}